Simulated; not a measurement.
{"formula": "(PH4)(HI2)", "space_group": "Cm", "property": "spin–orbit splittings at the band edges", "method": {"name": "r²SCAN with spin–orbit coupling", "program": "dft", "known_error": "In our tests on 11 semiconductors with no atom heavier than tellurium, r²SCAN's split-off energies were typically 5% under the measured ones (in Carrier and Wei, arXiv:cond-mat/0403409), while its gaps are usually too narrow, and its spin splittings have had only one test against measurement (Sakano et al., arXiv:1205.3005)."}, "notes": ["The bands, and so the gap, were made self-consistent with spin–orbit coupling, with no atom moved.", "Coordinates of k are in the reciprocal axes of the conventional cell.", "The remaining notes are on the crystal's structure and ground state.", "In a crystal of molecules, the gap in r²SCAN+rVV10 was typically 35 to 45% narrower than by G₀W₀ in our tests.", "With spin–orbit coupling a gap in r²SCAN+rVV10 is usually too narrow, so it needn't be nearer the real one than the gap without."], "caution": "The crystal's structure or ground state is in some doubt; see the notes after the results.", "values": {"r²SCAN_gap_without_the_coupling_eV": 4.06, "r²SCAN_gap_with_the_coupling_eV": 3.86, "valence_top_at": "near k = (0.35, 0.23, −0.17)", "conduction_bottom_at": "Γ", "valence_spin_splitting_meV": 88, "conduction_spin_splitting_meV": 0, "conduction_spin_splitting_coefficient_α_eV_Å": 0.13}, "structure": {"cell": {"a": 12.364, "b": 5.827, "c": 5.008, "beta": 106.26}, "sites": [["P", "2a", 0, 0, 0], ["H", "2a", 0.0962, 0, 0.2265], ["H", "2a", 0.3768, 0, 0.1064], ["H", "2a", 0.9031, 0, 0.0923], ["H", "4b", 0.4968, 0.3042, 0.8341], ["I", "2a", 0.2504, 0, 0.7991], ["I", "2a", 0.5198, 0, 0.4028]], "relaxed_in": "r²SCAN+rVV10", "starting_structure": "a calculated one from the Alexandria database"}, "ground_state": {"method": "r²SCAN+rVV10", "program": "dft", "energy_above_hull_meV_per_atom": 48, "magnetic_order": "none"}, "notes_on_the_results": {"notes": ["Without the coupling, neither edge is a threefold level that lies clear of the other bands, so no split-off energy is given.", "Spins at the valence edge: the band's two branches lie 88 meV apart, with their spins along [2 −3 −2]. The edge is a valley away from the k-points at which time reversal makes them meet, so it has no linear coefficient. Of such points the band comes nearest to the edge at Γ, 35 meV lower, near which its branches part by 2αk, with α of 0.28 eV Å roughly across [1 0 3] and next to nothing along it.", "Spins at the conduction edge: the band's two branches lie within 1 meV of each other. Near Γ they part by 2αk, with a linear coefficient α of 0.13 eV Å along [1 0 2], under 0.05 along [0 1 0], and next to nothing at right angles to both. The spins mix Rashba's pattern with Dresselhaus's. Their component along any one axis makes up at most 89% of their squared length, with each direction of k weighted by its splitting squared. Rashba's pattern makes up 61% of the spins' squared length, with the same weights.", "The remaining notes are on the crystal's structure and ground state.", "The crystal's relaxation began in space group P1 with 8 atoms in the primitive cell, and ended within 0.03 Å of the higher symmetry of space group Cm.", "Started from a learned potential's guess instead, DFT relaxes the crystal into another form, with space group C2 and 21.71 Å³ per atom, which is 14 meV per atom lower, and which the energy above the hull doesn't count."]}, "run_times": {"this_property": ["r²SCAN single point (8 atoms, 60 k-points): 8 s on 4 vCPUs (Intel Xeon).", "r²SCAN single point (8 atoms, 240 k-points): 9 s on 16 vCPUs (Intel Xeon).", "r²SCAN single point with band energies (8 atoms, 60 k-points, bands at 149 k-points): 8 s on 16 vCPUs (Intel Xeon).", "r²SCAN single point with band energies, 3 runs (8 atoms, 60 k-points): from 13 s (bands at 45 k-points) to 16 s (bands at 15 k-points) on 4 vCPUs (Intel Xeon), summing to 42 s.", "r²SCAN+SOC single point with band energies (8 atoms, 60 k-points, with a search for the band edges over many further k-points): 20 s on 16 vCPUs (Intel Xeon).", "Together these used 13 vCPU-minutes."]}}